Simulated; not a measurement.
{"what": "the N 1s, Si 2p and O 1s XPS lines at a defect", "defect": "a dangling bond on Si, backed by three Si (a centre of the Pb family)", "passivant": "N in place of the Si", "place": "0.8 Å into the Si₀.₇₅Ge₀.₂₅ from interface 2, strained Si₀.₇₅Ge₀.₂₅(110) under SiO₂", "stack": "SiO₂ on strained Si₀.₇₅Ge₀.₂₅(110)", "series": ["XPS lines: one dangling bond's passivants (at H124, a dangling bond on Si, backed by three Si (a centre of the Pb family)) in a stack of SiO₂ on strained Si₀.₇₅Ge₀.₂₅(110), by the passivant"], "model": "The clean cell has 231 atoms and is 10.9 × 11.5 Å in the plane. It repeats 19 Å of Si₀.₇₅Ge₀.₂₅ and 12 Å of amorphous SiO₂, with no vacuum. In the plane the Si₀.₇₅Ge₀.₂₅ has r²SCAN's lattice constant of Si (a = 5.444 Å). The alloy has its share of Ge in each plane, at random, but its atoms that bond to the film's anions are all Si, and so are those that bear H. Its band edges are those of a 16-atom cell, which in r²SCAN lay within 0.06 eV (about 10% of the gap) of the mean of six random 64-atom ones. The film is one small, fully bonded network of about 2.3 g/cm³, which stands in for the glass. The channel's atoms with one, two and three bonds to O number 10, 1 and 0 at interface 1, and 10, 0 and 0 at interface 2. The cell has the bonds of a model of SiO₂ on Si(110). That is one of 48 networks that were annealed by switching bonds under a model of springs, with six H atoms on chosen sorts of site. The learned potential PET-MAD relaxed the lowest, and r²SCAN chose among eight for a low energy, a clean gap, a small field in the channel and a usual density. The cell was aged until 47 anneals and pushes with PET-MAD proposed nothing that r²SCAN put 0.01 eV lower. r²SCAN then relaxed its atoms and its period. A real interface has many local structures, and this is only one.", "method": "XPS binding energies by ΔSCF in VASP 6.6.1, with plane waves to 420 eV and PAW potentials, in the screened hybrid HSE06, the meta-GGA r²SCAN and the GGA PBEsol, each self-consistent. A binding energy is the total energy with one core electron taken from one atom, less the ground state's, with the atoms held. The valence electrons relax about the hole. The hole is spherical and has no spin, and the other core electrons are frozen, so there are no multiplets, spin–orbit splittings, satellites or widths. The structures were relaxed beforehand in our DFT code's HSE06. The runs have the one k-point (¼, ¼, ¼). The electron leaves the cell, and the hole's periodic images are removed by this study's own solution of Komsa and Pasquarello's model, with the layers' calculated optical permittivities. That leaves a lone hole at its nearest interface, with the thick layer on each side going on for ever, and with any layer of under 8.5 Å between them as it is. No layer has free carriers. The defect has the lowest form that a search found near its site, from starts that were built by rule or proposed by learned potentials. It's named as it was built, and its bonds show what it became. Only a few of the added and near atoms have a hole. Most near ones were picked for a bond to an added atom or for the largest change of their potential in our DFT code, so they aren't typical. Each charge has the spin that a search for lower electronic states found in our DFT code, and keeps it with the hole. Of the charges that stayed at the defect, those given are up to three that HSE06 has lowest as the Fermi level crosses the gap of Si₀.₇₅Ge₀.₂₅, with the one at its top, and the neutral one of a bare O vacancy. None under −4 was tried, and those over +4 only for some impurities and added protons. The defect's own images are removed by that model too, with static permittivities, and its cell is lined up with the clean stack at the far atoms. The PAW files are Ge_d_GW, H, N, O and Si_GW. VASP's warning from BRMIX comes once, as a charged cell's run starts from neutral atoms' densities, and is harmless there. Where mixing didn't settle, a run went on by direct minimisation, and any error from FEXCP is that first try's.", "known_errors": "Against measurements, this study's HSE06 values (r²SCAN's at metals) were off on average by 0.32 eV (28.4%) in 55 shifts of atoms at interfaces or defects (with the right sign in 50 of the 51 of 0.3 eV or more), 0.33 eV (12.1%) in 16 shifts between layers (with the right sign in 16 of the 16 of 0.3 eV or more) and 0.42 eV (42% of a typical shift of 1 eV) in 38 lines counted from another element's or from a metal's Fermi level. Our marks are 25% with nine right signs in ten for each of the first two groups, and 0.5 eV for the third. By those, the first misses. Without GeO₂'s values, whose miss led us to change Ge's PAW file, the first group was 0.29 eV (26.6%) off, and the first misses. 49 more measured values have no calculated one. A measured peak's assignment to a bonding is itself often inferred, and some were measured on another shell, as Ga's and Ge's 3d. Of the shifts in the first two groups, Si's 36 were 0.20 eV (10.8%) off; O's 12 were 0.50 eV (32.1%) off. As a test of the frozen core, HSE06's shifts between gas molecules were set against all-electron ΔSCF in PySCF: N 1s was, on average over 5 shifts, 0.07 eV (2%) off; Si 2p was, on average over 5 shifts, 0.26 eV (12%) too large; O 1s was, on average over 15 shifts, 0.02 eV (1%) off. In r²SCAN, a cell of twice the area moved six shifts in three clean stacks by up to 0.04 eV (4% of a shift of 1 eV), and a 4 × 4 mesh of k-points by up to 0.01. A shift between two layers includes this model's interface dipole. Its error can only be judged from the band offsets, which have the functional's own error too. Over this study's defects the size checks average 0.02, 0.03 and 0.07 eV at charges 0, ±1 and ±2 (about 9, 3 and 6% of the initial-state changes), though far-reaching forms have none. At ±3 and ±4, where few have one, the correction for the defect's images averages 0.4 eV (25%). No higher charge has one, so those are the least sure. ", "conventions": "A shift is positive where the binding energy is higher, and counts from a layer's mean line in the clean stack: Si 2p from that of the Si₀.₇₅Ge₀.₂₅ and O 1s from that of the amorphous SiO₂. A mean line is that of the layer's regular inner atoms, with their mean initial state and the mean screening of up to three of them. A shift's initial-state part is that of the core's Kohn–Sham level in the ground state, and its final-state part is the rest, which comes from how the hole is screened. Each binding energy is calculated as a difference from the same line in a gas, and put on an absolute scale by the measured N 1s at 405.56 eV in NH₃ (as given in Huang, J. Chem. Theory Comput., 20, 7990, 2024), Si 2p at 107.3 eV in SiH₄ (as given in Ozaki, arXiv:1607.05544, 2016) and O 1s at 539.9 eV in H₂O (as given in Huang, J. Chem. Theory Comput., 20, 7990, 2024). A shift uses no measured value. The valence edge of Si₀.₇₅Ge₀.₂₅ is its bulk's, at the layer's middle in the clean stack, in each functional's own bands, and a crystal's includes spin–orbit coupling. Its distance from this cell's last filled level is our DFT code's, with r²SCAN's for PBEsol. A measurement from the Fermi level is higher by that level's height over the edge. An IAO charge is an atom's charge in our DFT code's intrinsic atomic orbitals, in HSE06, without the hole. Atoms keep their numbers in the clean stack. A depth counts from the plane that divides two layers, which an interface's own atoms can lie on either side of. Both interfaces are strained Si₀.₇₅Ge₀.₂₅(110) under SiO₂. Added atoms follow the last. A change is an atom's binding energy with the defect, less its own in the clean stack. Places in Å count from the defect's centre, with z across the layers.", "mean_lines_of_the_clean_stack": [{"line": "Si 2p", "layer": "Si₀.₇₅Ge₀.₂₅", "inner_atoms": 54, "of_which_a_hole_counts_in_the_mean": 1, "shift_eV": "the zero", "Si 2p binding energy from the valence edge of Si₀.₇₅Ge₀.₂₅, eV": {"HSE06": 99.41, "r²SCAN": 99.53, "PBEsol": 99.83}, "standard_deviation_of_their_initial_state_shifts_in_PBEsol_eV": 0.06, "slope_of_the_layer's_initial_state_shifts_along_z_in_PBEsol_eV_per_nm": 0.01, "part of the line that is screening by the other layers, in the continuum model, eV": 0.02}, {"line": "Si 2p", "layer": "amorphous SiO₂", "inner_atoms": 17, "of_which_a_hole_counts_in_the_mean": 3, "shift_eV": {"HSE06": 3.91, "r²SCAN": 4.02, "PBEsol": 3.64}, "Si 2p binding energy from the valence edge of Si₀.₇₅Ge₀.₂₅, eV": {"HSE06": 103.31, "r²SCAN": 103.55, "PBEsol": 103.47}, "standard_deviation_of_their_initial_state_shifts_in_PBEsol_eV": 0.13, "slope_of_the_layer's_initial_state_shifts_along_z_in_PBEsol_eV_per_nm": 0.03, "part of the line that is screening by the other layers, in the continuum model, eV": -0.26}, {"line": "O 1s", "layer": "amorphous SiO₂", "inner_atoms": 34, "of_which_a_hole_counts_in_the_mean": 3, "shift_eV": "the zero", "O 1s binding energy from the valence edge of Si₀.₇₅Ge₀.₂₅, eV": {"HSE06": 532.33, "r²SCAN": 532.63, "PBEsol": 532.78}, "standard_deviation_of_their_initial_state_shifts_in_PBEsol_eV": 0.12, "slope_of_the_layer's_initial_state_shifts_along_z_in_PBEsol_eV_per_nm": 0.03, "part of the line that is screening by the other layers, in the continuum model, eV": -0.22}], "the_same_atoms_in_the_clean_stack": [{"atom": "Si4", "place": "0.6 Å into the Si₀.₇₅Ge₀.₂₅ from interface 2", "bonds_angstrom": {"O216": 1.658, "Si8": 2.34, "Si3": 2.353, "Si13": 2.399}, "iao_charge": 0.53, "Si 2p shift, eV": {"HSE06": 0.87, "r²SCAN": 0.87, "PBEsol": 0.76}, "parts_of_PBEsol's_shift_eV": {"initial_state": 0.37, "final_state": 0.39}}, {"atom": "O192", "place": "2.1 Å into the amorphous SiO₂ from interface 2", "bonds_angstrom": {"Si146": 1.619, "Si152": 1.62}, "bond_angles_degrees": [131], "iao_charge": -0.93, "O 1s shift, eV": {"HSE06": -0.4, "r²SCAN": -0.41, "PBEsol": -0.42}, "parts_of_PBEsol's_shift_eV": {"initial_state": -0.06, "final_state": -0.36}}], "with_the_defect": [{"charge": "0", "net_spin_moment_mu_B": 0, "Fermi levels at which our DFT code's HSE06 has it lowest of the charges that stayed at the defect, in eV over the valence edge of Si₀.₇₅Ge₀.₂₅ where that layer comes nearest, in a gap of 0.9 eV": [0.0, 0.9], "place": "1.2 Å into the Si₀.₇₅Ge₀.₂₅ from interface 2", "new_bonds_angstrom": {"Si4–N232": 1.82, "Si9–N232": 1.82, "Si19–N232": 1.81}, "atoms_with_a_hole": [{"atom": "N232", "which": "added", "place": "1.2 Å into the Si₀.₇₅Ge₀.₂₅ from interface 2", "bonds_angstrom": {"Si19": 1.809, "Si9": 1.818, "Si4": 1.818}, "bond_angles_degrees": [116, 116, 123], "iao_charge": -1.01, "N 1s binding energy from the valence edge of Si₀.₇₅Ge₀.₂₅, eV": {"HSE06": 397.43, "r²SCAN": 397.61, "PBEsol": 397.84}}, {"atom": "Si4", "which": "bonded to the added N", "place": "0.8 Å into the Si₀.₇₅Ge₀.₂₅ from interface 2", "bonds_angstrom": {"O216": 1.64, "N232": 1.818, "Si13": 2.431, "Si3": 2.466}, "iao_charge": 0.92, "Si 2p shift, eV": {"HSE06": 1.89, "r²SCAN": 1.9, "PBEsol": 1.69}, "parts_of_PBEsol's_shift_eV": {"initial_state": 1.19, "final_state": 0.5}, "change_eV": {"HSE06": 1.02, "r²SCAN": 1.03, "PBEsol": 0.93}, "parts_of_PBEsol's_change_eV": {"initial_state": 0.82, "final_state": 0.11}}, {"atom": "O192", "which": "4.0 Å from the defect's centre", "place": "2.6 Å into the amorphous SiO₂ from interface 2", "bonds_angstrom": {"Si146": 1.604, "Si152": 1.605}, "bond_angles_degrees": [122], "iao_charge": -0.92, "O 1s shift, eV": {"HSE06": -0.52, "r²SCAN": -0.52, "PBEsol": -0.53}, "parts_of_PBEsol's_shift_eV": {"initial_state": -0.33, "final_state": -0.2}, "change_eV": {"HSE06": -0.12, "r²SCAN": -0.12, "PBEsol": -0.1}, "parts_of_PBEsol's_change_eV": {"initial_state": -0.28, "final_state": 0.18}}], "near_atoms_angstrom": {"N232": [0.0, 0.0, 0.0], "Si19": [1.22, 0.03, 1.33], "Si9": [-0.81, -1.6, -0.31], "Si4": [-0.79, 1.59, -0.41], "O216": [-1.33, 1.59, -1.96], "O184": [-1.58, -1.68, -1.74], "Si13": [-2.48, 1.9, 1.3], "Ge17": [-2.47, -1.9, 1.41], "Ge35": [0.11, 0.01, 3.43], "Si15": [2.72, 1.87, 1.51], "Ge20": [2.76, -1.83, 1.54], "Si7": [0.38, -3.72, -0.48], "Si3": [0.41, 3.75, -0.42], "O200": [3.16, -1.68, -1.63], "O192": [-1.07, -0.23, -3.8], "O219": [3.19, 1.66, -1.71], "Si152": [-1.64, 1.24, -3.51]}, "PBEsol's initial-state changes of the near atoms' lines, with no hole, eV": {"Si19 2p": 0.76, "Si9 2p": 0.75, "Si4 2p": 0.82, "O216 1s": 0.17, "O184 1s": 0.14, "Si13 2p": -0.05, "Ge17 2p": -0.08, "Ge35 2p": -0.08, "Si15 2p": 0.11, "Ge20 2p": 0.04, "Si7 2p": 0.24, "Si3 2p": 0.28, "O200 1s": -0.04, "O192 1s": -0.28, "O219 1s": -0.01, "Si152 2p": -0.01}}], "agreement_of_the_functionals_on_the_changes": {"margin": 0.1, "all methods": {"on_each_atom's_sign": {"agree": 1, "disagree": 0, "too_close_to_tell": 1}, "on_each_pair's_order": {"agree": 1, "disagree": 0}}, "r²SCAN against HSE06": {"on_each_atom's_sign": {"agree": 2, "disagree": 0}, "on_each_pair's_order": {"agree": 1, "disagree": 0}, "mean_difference": 0.005, "mean_absolute_difference_as_percent_of_the_mean_size": 0.9, "mean_absolute_difference_in_changes_between_atoms_as_percent_of_their_mean_size": 0.9}, "PBEsol against HSE06": {"on_each_atom's_sign": {"agree": 1, "disagree": 0, "too_close_to_tell": 1}, "on_each_pair's_order": {"agree": 1, "disagree": 0}, "mean_difference": -0.035, "mean_absolute_difference_as_percent_of_the_mean_size": 9.6, "mean_absolute_difference_in_changes_between_atoms_as_percent_of_their_mean_size": 9.6}}, "median minutes for one hole on 32 CPUs, with each functional starting from the last one's orbitals": {"PBEsol": 3.7, "r²SCAN": 4.6, "HSE06": 23.2}, "run_times": ["single points of the ground state in VASP, in PBEsol, then r²SCAN, then HSE06, 2 runs (230 to 231 atoms): 2,427 to 2,522 s each on 32 vCPUs (AMD EPYC).", "single points with a core hole in VASP, in PBEsol, then r²SCAN, then HSE06, 12 runs (230 to 231 atoms): 1,385 to 2,469 s each on 32 vCPUs (AMD EPYC, Intel Xeon)."]}